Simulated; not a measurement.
{"material": "amorphous SiO₂/largely crystalline HfO₂ with an oxide layer of 75% Al and 25% Pb", "family": "dipole layers between amorphous silica and largely crystalline hafnia", "design": {"dopant": "Pb", "codopant": "Al", "share": 75}, "added_cations_1e14_per_cm2": {"Al": 5.44, "Pb": 1.81}, "method": "Learned potentials made this structure. NEP89 quenched the two films, and PET-MAD relaxed them, and then, with every mass set to 25 u, melted the middle of the stack at 5000 K, held it at 3200 K for 4.5 ps, cooled it to 1400 K in 9 ps and then to 100 K, and relaxed it. r²SCAN at 500 eV (PAW, Γ point, dipole correction) then relaxed it for up to 12 steps, towards 0.12 eV/Å. Atoms tagged 0 stayed where the potentials put them, and those tagged 2 moved as one body. The undoped stacks' and crystalline oxides' values were calculated beforehand in the DFT code, with the same PAW files. A threshold shift is the vacuum step of a blank, which is the same stack with a layer of HfO₂, less this stack's.", "check_against_measurements": "This method missed its check: for six elements, differences between mean shifts were 0.32 V off, where 0.25 was allowed and predicting no change gives 0.44. That supports a large change's direction, and not its size. The other quantities are unchecked. Measured with Al alone, in other stacks: +40 mV for each 10¹⁴/cm² (Suarez-Segovia et al., IEEE Electron Device Letters), and +0.12 V for 0.56 nm of its oxide (Zheng et al., IEEE Transactions on Electron Devices, 2022). No measured shift was compared for Pb.", "limits": "There is no silicon channel, gate metal or fixed charge, and the layer was put at the interface by hand. The potentials have no explicit long-range electrostatics. PET-MAD's energies favour large dipoles more than r²SCAN's do, so it probably exaggerates differences between layers. The slab's free faces can set its gap. The melt's height is fixed by an assumed volume for each oxide, which the added thickness mostly repeats.", "note": "This is one small glass. Its step scatters from glass to glass by 0.6 to 1.2 V, depending on the layer, so only the mean of many is a prediction. A state's shares are as the DFT code divides it among the atoms, and another division would give other shares.", "zero_of_the_shifts": "The blank only adds HfO₂ to HfO₂, which should shift nothing, yet its vacuum step lies 0.26 ± 0.05 V from that of the stack with no layer, for an unknown cause. So the zero of these shifts is unsure by about that much, and those from the blank were mostly more negative than the measured ones. This layer's mean shift is negative from the blank and positive from the stack with no layer, so the calculation doesn't show which way it moves a threshold.", "threshold_shift_of_all_cells_V": {"mean": -0.208, "standard_error": 0.081, "cells": 128, "mean_from_the_stack_with_no_layer": 0.057}, "r2SCAN": {"vacuum_step_hafnia_less_silica_eV": -0.204, "slab_gap_eV": 3.653, "highest_filled_state_shares": {"O": 0.96, "Si": 0.0, "Hf": 0.04, "Al": 0.0, "Pb": 0.0}, "lowest_empty_state_shares": {"O": 0.43, "Si": 0.01, "Hf": 0.14, "Al": 0.02, "Pb": 0.4}, "threshold_shift_V": -1.316, "largest_force_left_eV_per_angstrom": 0.063, "dopants": {"Al": {"effective_coordination_number": 4.09, "oxygen_bond_angstrom": 1.793, "share_of_its_oxygens_on_Si": 0.29, "share_of_its_oxygens_on_Hf": 0.71}, "Pb": {"effective_coordination_number": 3.35, "oxygen_bond_angstrom": 2.378, "share_of_its_oxygens_on_Si": 0.62, "share_of_its_oxygens_on_Hf": 0.38}}, "Si_O_Si_bridges": 43, "oxygens_on_one_Si": 10, "O_O_bonds": 0}, "structure_from_the_learned_potentials": {"cell_angstrom": [10.5, 10.5, 29.0], "elements": "O Si O Si O O O Si O O Si Si O O Si Si O Si O Si O O O O O O Si O O Si Si O Si O O O O O O O O O Si O Si Si Si Si O O O O O O O O Si Si O O O O Si Si O O Si O O O O Si O O Hf O Hf O O O O O O O Hf Hf O Hf O O O O O O O O O O O Hf O Hf O O O Hf Hf O Hf O Hf O O O O Hf O O O O O Hf Hf Hf O Hf O Hf O O O O O Hf Hf O Hf Hf Hf O Hf O Hf O O Al O O O Al O Al O Al Al Pb O O O O Pb Al O", "tags": "1001101011100111000101100011100111001000000110010111100010001011001111101211211111111112221221112222222121112221222121212221111122212112222111221111111111111111111", "positions_angstrom": [[4.592, 0.82, 15.102], [8.084, 5.656, 6.68], [2.458, 1.23, 7.877], [0.619, 1.687, 12.097], [4.026, 6.016, 9.985], [4.621, 7.228, 5.585], [2.526, 3.045, 9.908], [8.967, 0.831, 7.265], [3.792, 7.119, 12.42], [5.336, 8.262, 10.437], [2.953, 3.384, 11.429], [7.81, 8.662, 6.882], [7.625, 8.585, 8.515], [8.335, 7.072, 10.523], [3.072, 6.269, 11.265], [6.478, 9.051, 9.634], [8.011, 5.58, 8.309], [2.859, 3.557, 5.847], [8.404, 7.239, 6.354], [7.849, 6.524, 13.657], [5.014, 1.647, 7.323], [8.54, 7.842, 12.916], [9.964, 2.857, 12.012], [6.356, 9.006, 6.25], [0.539, 3.223, 8.045], [4.599, 8.04, 8.049], [5.867, 2.396, 11.405], [9.021, 4.61, 10.485], [6.247, 6.666, 13.429], [5.016, 5.669, 6.0], [3.93, 6.607, 8.475], [5.485, 1.017, 12.195], [1.227, 7.392, 9.275], [2.5, 4.886, 11.834], [9.648, 1.973, 6.316], [4.716, 5.544, 7.577], [0.746, 0.866, 10.66], [10.43, 6.488, 9.033], [6.643, 5.344, 5.915], [5.637, 10.237, 8.839], [2.336, 6.854, 8.233], [2.965, 3.714, 7.459], [6.07, 1.26, 8.47], [7.256, 3.092, 11.888], [4.848, 7.471, 13.613], [10.417, 3.417, 6.526], [4.815, 8.59, 6.52], [8.543, 8.43, 11.386], [9.85, 0.458, 8.559], [7.41, 9.505, 10.917], [9.034, 2.168, 14.322], [2.094, 2.373, 12.333], [1.837, 7.217, 10.786], [3.967, 4.629, 5.252], [7.546, 1.38, 7.823], [0.984, 8.976, 9.124], [8.473, 0.775, 14.889], [3.644, 0.997, 6.734], [3.87, 9.921, 6.304], [9.304, 4.615, 6.296], [4.557, 3.334, 11.638], [1.226, 3.705, 5.544], [8.969, 5.936, 9.569], [8.694, 3.887, 11.905], [8.76, 9.914, 6.477], [3.258, 1.998, 5.488], [0.063, 10.163, 9.798], [8.236, 6.592, 15.251], [5.979, 2.144, 9.808], [8.502, 5.115, 13.038], [7.657, 5.917, 18.949], [2.073, 2.758, 8.411], [8.297, 1.272, 16.453], [3.252, 9.011, 21.926], [4.303, 2.359, 16.535], [5.38, 7.766, 19.726], [1.499, 7.897, 22.211], [1.203, 8.043, 20.176], [0.755, 1.496, 16.196], [2.888, 7.876, 18.339], [2.743, 3.303, 17.71], [9.866, 9.25, 10.97], [10.102, 0.732, 18.697], [4.496, 9.039, 16.965], [3.639, 9.671, 18.876], [0.08, 9.687, 19.948], [4.356, 5.431, 18.715], [10.25, 10.484, 23.314], [8.498, 4.081, 23.74], [4.997, 4.081, 23.747], [1.744, 2.678, 20.052], [8.501, 1.276, 23.689], [1.502, 9.335, 23.738], [4.852, 2.914, 20.103], [2.093, 9.644, 15.187], [3.689, 3.849, 15.442], [10.249, 9.011, 21.925], [8.498, 9.333, 23.74], [4.999, 6.524, 23.69], [3.251, 5.231, 23.316], [10.246, 1.234, 21.729], [3.252, 10.48, 23.317], [1.496, 6.525, 23.683], [8.129, 2.968, 19.847], [1.495, 1.277, 23.686], [3.085, 4.194, 19.727], [9.038, 4.381, 18.753], [9.797, 6.298, 17.481], [6.75, 10.482, 23.316], [3.252, 3.761, 21.925], [8.498, 2.646, 22.214], [1.946, 0.022, 19.5], [6.746, 3.762, 21.927], [3.251, 1.234, 21.734], [5.0, 9.332, 23.743], [9.018, 10.081, 17.39], [6.744, 6.485, 21.734], [5.3, 10.473, 19.613], [6.747, 9.013, 21.924], [0.017, 3.252, 17.977], [10.249, 6.484, 21.73], [8.498, 7.897, 22.214], [6.748, 5.23, 23.318], [1.368, 1.701, 18.325], [7.608, 0.297, 18.741], [9.722, 3.002, 16.053], [6.061, 6.54, 17.189], [6.918, 9.076, 19.462], [1.502, 4.083, 23.74], [3.251, 6.484, 21.732], [5.003, 1.275, 23.692], [7.244, 0.082, 14.204], [8.501, 6.522, 23.684], [1.071, 6.961, 18.477], [4.124, 6.975, 16.944], [10.25, 3.759, 21.925], [4.999, 7.894, 22.215], [1.501, 2.646, 22.213], [10.25, 5.231, 23.313], [8.698, 8.683, 20.176], [6.442, 1.867, 19.398], [0.653, 4.3, 15.413], [4.998, 2.644, 22.217], [6.748, 1.236, 21.732], [3.223, 0.712, 17.384], [2.227, 4.353, 16.254], [4.948, 9.106, 13.433], [1.458, 5.324, 19.476], [0.034, 8.834, 18.035], [0.763, 0.203, 14.93], [9.59, 10.051, 15.285], [5.618, 0.214, 13.75], [0.5, 0.635, 13.278], [3.56, 10.089, 15.915], [5.915, 6.182, 19.008], [0.18, 6.546, 15.248], [4.134, 7.107, 14.985], [5.873, 2.482, 17.606], [7.753, 8.475, 17.611], [2.186, 6.046, 16.773], [3.855, 9.576, 11.281], [7.912, 6.686, 17.127], [8.325, 4.127, 16.97]]}, "structure_after_r2SCAN": {"cell_angstrom": [10.5, 10.5, 29.0], "elements": "O Si O Si O O O Si O O Si Si O O Si Si O Si O Si O O O O O O Si O O Si Si O Si O O O O O O O O O Si O Si Si Si Si O O O O O O O O Si Si O O O O Si Si O O Si O O O O Si O O Hf O Hf O O O O O O O Hf Hf O Hf O O O O O O O O O O O Hf O Hf O O O Hf Hf O Hf O Hf O O O O Hf O O O O O Hf Hf Hf O Hf O Hf O O O O O Hf Hf O Hf Hf Hf O Hf O Hf O O Al O O O Al O Al O Al Al Pb O O O O Pb Al O", "tags": "1001101011100111000101100011100111001000000110010111100010001011001111101211211111111112221221112222222121112221222121212221111122212112222111221111111111111111111", "positions_angstrom": [[4.75, 0.744, 15.012], [8.084, 5.656, 6.68], [2.458, 1.23, 7.877], [0.704, 1.666, 12.039], [4.043, 6.014, 9.975], [4.621, 7.228, 5.585], [2.559, 3.065, 9.894], [8.967, 0.831, 7.265], [3.856, 7.119, 12.394], [5.349, 8.254, 10.428], [3.009, 3.39, 11.416], [7.81, 8.662, 6.882], [7.625, 8.585, 8.515], [8.358, 7.077, 10.508], [3.103, 6.271, 11.26], [6.485, 9.054, 9.636], [8.011, 5.58, 8.309], [2.859, 3.557, 5.847], [8.404, 7.239, 6.354], [7.966, 6.473, 13.59], [5.014, 1.647, 7.323], [8.636, 7.822, 12.886], [10.045, 2.824, 11.91], [6.356, 9.006, 6.25], [0.539, 3.223, 8.045], [4.599, 8.04, 8.049], [5.915, 2.395, 11.386], [9.054, 4.584, 10.431], [6.37, 6.599, 13.29], [5.016, 5.669, 6.0], [3.93, 6.607, 8.475], [5.553, 1.005, 12.154], [1.23, 7.392, 9.28], [2.542, 4.885, 11.83], [9.648, 1.973, 6.316], [4.716, 5.544, 7.577], [0.835, 0.87, 10.588], [10.43, 6.488, 9.033], [6.643, 5.344, 5.915], [5.637, 10.237, 8.839], [2.336, 6.854, 8.233], [2.965, 3.714, 7.459], [6.07, 1.26, 8.47], [7.32, 3.067, 11.851], [4.991, 7.418, 13.542], [10.417, 3.417, 6.526], [4.815, 8.59, 6.52], [8.575, 8.434, 11.374], [9.85, 0.458, 8.559], [7.422, 9.496, 10.919], [9.184, 2.148, 14.216], [2.167, 2.36, 12.306], [1.858, 7.212, 10.786], [3.967, 4.629, 5.252], [7.546, 1.38, 7.823], [0.984, 8.976, 9.124], [8.653, 0.742, 14.776], [3.644, 0.997, 6.734], [3.87, 9.921, 6.304], [9.304, 4.615, 6.296], [4.611, 3.342, 11.622], [1.226, 3.705, 5.544], [8.976, 5.932, 9.563], [8.767, 3.846, 11.851], [8.76, 9.914, 6.477], [3.258, 1.998, 5.488], [0.088, 10.176, 9.784], [8.359, 6.508, 15.167], [5.987, 2.165, 9.784], [8.623, 5.076, 12.967], [7.846, 5.804, 18.892], [2.073, 2.758, 8.411], [8.49, 1.207, 16.344], [3.389, 8.792, 21.756], [4.446, 2.288, 16.416], [5.529, 7.634, 19.598], [1.637, 7.678, 22.041], [1.324, 7.9, 20.025], [0.933, 1.445, 16.052], [3.068, 7.779, 18.261], [2.876, 3.213, 17.578], [9.877, 9.291, 10.962], [10.238, 0.602, 18.553], [4.665, 8.954, 16.873], [3.784, 9.582, 18.783], [0.216, 9.565, 19.817], [4.523, 5.303, 18.638], [10.388, 10.265, 23.144], [8.636, 3.863, 23.57], [5.135, 3.862, 23.577], [1.886, 2.538, 19.906], [8.639, 1.057, 23.519], [1.64, 9.117, 23.568], [4.984, 2.751, 19.935], [2.275, 9.592, 15.057], [3.841, 3.775, 15.316], [10.387, 8.793, 21.754], [8.636, 9.115, 23.57], [5.137, 6.305, 23.52], [3.389, 5.012, 23.146], [10.384, 1.015, 21.559], [3.389, 10.262, 23.146], [1.634, 6.307, 23.513], [8.287, 2.838, 19.696], [1.633, 1.058, 23.516], [3.216, 4.074, 19.614], [9.247, 4.288, 18.709], [9.968, 6.21, 17.364], [6.888, 10.263, 23.146], [3.39, 3.543, 21.755], [8.636, 2.427, 22.044], [2.066, -0.105, 19.35], [6.883, 3.544, 21.756], [3.389, 1.016, 21.564], [5.138, 9.114, 23.573], [9.168, 9.949, 17.247], [6.882, 6.266, 21.564], [5.458, 10.37, 19.466], [6.885, 8.794, 21.754], [0.149, 3.117, 17.877], [10.387, 6.265, 21.56], [8.636, 7.678, 22.044], [6.886, 5.012, 23.148], [1.508, 1.572, 18.183], [7.738, 0.17, 18.561], [9.864, 2.954, 15.972], [6.238, 6.382, 17.119], [7.06, 8.959, 19.309], [1.64, 3.865, 23.57], [3.389, 6.266, 21.562], [5.141, 1.056, 23.522], [7.419, 0.068, 14.073], [8.639, 6.304, 23.514], [1.245, 6.858, 18.332], [4.316, 6.886, 16.892], [10.388, 3.541, 21.755], [5.137, 7.676, 22.045], [1.639, 2.427, 22.042], [10.388, 5.013, 23.143], [8.836, 8.58, 20.019], [6.597, 1.751, 19.216], [0.799, 4.257, 15.328], [5.136, 2.426, 22.046], [6.886, 1.018, 21.562], [3.38, 0.626, 17.278], [2.388, 4.284, 16.14], [5.122, 9.049, 13.362], [1.562, 5.18, 19.302], [0.201, 8.724, 17.874], [0.931, 0.14, 14.822], [9.754, 9.993, 15.155], [5.78, 0.164, 13.678], [0.615, 0.567, 13.174], [3.732, 10.009, 15.829], [6.096, 6.032, 18.943], [0.326, 6.502, 15.167], [4.339, 7.031, 14.929], [6.046, 2.403, 17.437], [7.916, 8.333, 17.478], [2.376, 5.98, 16.646], [3.879, 9.558, 11.336], [8.079, 6.524, 17.048], [8.508, 4.111, 16.906]]}, "run_times": ["melt and quench of 2 cells with the learned potential PET-MAD, 64 runs (163 atoms): 2,264 to 5,360 s each on 4 vCPUs (AMD EPYC, Intel Xeon).", "r²SCAN relaxation, 128 runs (163 atoms): 98 to 851 s each on 16 vCPUs (AMD EPYC, Intel Xeon).", "HSE06 single point, 4 runs (163 atoms): 408 to 839 s each on 16 vCPUs (AMD EPYC, Intel Xeon)."]}